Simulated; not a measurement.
{"formula": "RbGaGeSe3", "space_group": "Cmcm", "property": "relaxed structure and formation energy", "method": {"name": "r²SCAN+rVV10", "program": "dft"}, "notes": ["A learned potential took the relaxation's first steps, and DFT finished it. No distortion of lower symmetry was looked for, except any that an order of spins or orbitals brings, so the crystal may be unstable against one.", "The hull is built from a list of measured and predicted phases of these elements, in the same method. Most of those were relaxed by a learned potential and then loosely by DFT, which in a few left the potential's cell as it was.", "A label such as Se1 counts that element's sites, in the structure's order.", "The formation energy is relative to bcc Rb, α-Ga, diamond Ge and trigonal Se.", "Our list of phases has no other structure of this formula, so none was compared."], "caution": "Some of these results are doubtful; see the notes after them.", "structure": {"cell": {"a": 4.041, "b": 15.169, "c": 10.696}, "sites": [["Rb", "4c", 0, 0.2612, 0.25], ["Ga", "4c", 0, 0.5457, 0.25], ["Ge", "4a", 0, 0, 0], ["Se", "4c", 0, 0.9466, 0.25], ["Se", "8f", 0, 0.3755, 0.5595]], "relaxed_in": "r²SCAN+rVV10", "before_relaxation": {"source": "a calculated one from the Open Quantum Materials Database", "space_group": "Cmcm", "cell": {"a": 4.111, "b": 15.695, "c": 10.898}, "sites": [["Rb", "4c", 0, 0.256, 0.25], ["Ga", "4c", 0, 0.5416, 0.25], ["Ge", "4a", 0, 0, 0], ["Se", "4c", 0, 0.9449, 0.25], ["Se", "8f", 0, 0.3802, 0.5621]]}}, "values": {"formation_energy_eV_per_atom": -0.766, "energy_above_hull_meV_per_atom": 94, "cohesive_energy_eV_per_atom": 3.44, "band_gap_eV": 0.58, "gap_is_direct": false, "least_direct_gap_eV": 1.0, "density_g_per_cm3": 4.71, "volume_Å3_per_atom": 27.32, "magnetic_order": "none", "dimensions_of_bonding": 3, "is_polar": false, "nearest_neighbours_Å": {"Ga–Se": 2.36, "Ge–Se": 2.79, "Rb–Se": 3.46}, "neighbours": {"Rb": "8 Se (2 at 3.46, 4 at 3.54 and 2 at 3.74 Å)", "Ga": "4 Se (2 at 2.36 and 2 at 2.52 Å) [GaSe₄ tetrahedron, angles 107 to 119°]", "Ge": "6 Se (2 at 2.79 and 4 at 2.84 Å) [GeSe₆ octahedron]", "Se1": "2 Ga at 2.52 Å (107° apart), 2 Ge at 2.79 Å and 2 Rb at 3.46 Å", "Se2": "1 Ga at 2.36 Å, 2 Ge at 2.84 Å and 3 Rb (2 at 3.54 and 1 at 3.74 Å)"}, "shortest_distances_of_other_pairs_Å": {"Ga–Ge": 3.42, "Rb–Ga": 3.84}, "lowest_mixture_of_other_formulas": [{"formula": "RbGaGeSe4", "space_group": "P2_1/c", "share_of_atoms": 0.583, "formation_energy_eV_per_atom": -0.82, "structure_is_by_analogy": true}, {"formula": "RbGaSe2", "space_group": "C2/c", "share_of_atoms": 0.333, "formation_energy_eV_per_atom": -1.147, "structure_is_from": "Alexandria"}, {"formula": "Ge", "share_of_atoms": 0.083}], "energy_above_that_mixture_meV_per_atom": 94}, "notes_on_the_results": {"notes": ["With a gap as narrow as this crystal's, r²SCAN+rVV10 can put the wrong valley lowest, as it does in Ge.", "Through its 4 Se, Ga shares edges with 4 Ge, and corners with 2 Ga (Ga–Se–Ga 107°). Through its 6 Se, Ge shares edges with 4 Ga and 2 Ge, and corners with 2 Ge (Ge–Se–Ge 146°). That count leaves out Rb.", "No moments survive from a start with parallel spins.", "The band gap is indirect, from a point near k = (0.22, 0, 0) to the zone-boundary point k = (0, 1, 0). The least direct gap lies at a point near k = (0.19, 0, 0). Here k is in the reciprocal axes of the conventional cell.", "At its size, the gap in r²SCAN+rVV10 is typically 20 to 40% too narrow, by our tests, and can be under half the real one."], "on_the_method": {"known_error": "On compounds with a large volume per atom in our tests, it missed measured formation enthalpies by 0.06 eV per atom and volumes by 1.7% on average. Its competing phases and elements may have used any of our builds. Put on one zero, their energies agreed within 0.13 meV per atom in nine of ten, but about one magnetic run in fifty ended in another state."}}, "run_times": {"relaxation_and_ground_state": ["The learned potential PET-MAD, first guess at the structure, which DFT may not use (12 atoms): 16 s on 4 vCPUs (AMD EPYC).", "r²SCAN+rVV10 single point, 2 runs (12 atoms): 27 s (120 k-points) and 33 s (48 k-points, spin-polarised) on 4 vCPUs (Intel Xeon).", "r²SCAN+rVV10 relaxation (12 atoms, 81 k-points, 8 steps): 22 s on 16 vCPUs (Intel Xeon).", "r²SCAN+rVV10 single point with band energies, 2 runs (12 atoms, 80 k-points): 6 s (bands at 21 k-points) and 25 s (bands at 100 k-points) on 16 vCPUs.", "Together these used 19 vCPU-minutes."]}}